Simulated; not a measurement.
{"formula": "GaAl3P4", "space_group": "P-43m", "property": "vacancy", "of": {"defect": "Al vacancy", "charge": 0}, "method": {"name": "r²SCAN supercell, relaxed in a fixed cell", "program": "dft", "known_error": "In 25 pure metals the vacancy's energy was 0.3 eV from the measured one on average and up to 1.1 eV off, and five vacancies other than O's in compounds with a gap were 0.2 to 1.1 eV too low; no alloy or metallic compound was checked, and of magnetic compounds only two oxides, whose O vacancies were 0.3 and 0.9 eV too high."}, "notes": ["It is in a supercell of 64 atoms that repeats every 10.9 Å.", "In the compound the chemical potential of Al is at most its element's, and wherever it is lower, the vacancy costs less by as much.", "Only the neutral defect was calculated, though in a crystal with a gap a charged one may cost less.", "The remaining notes are on the crystal's structure and ground state.", "The gap in r²SCAN is typically 20 to 30% too narrow, by our tests."], "structure": {"cell": {"a": 5.474}, "sites": [["Ga", "1a", 0, 0, 0], ["Al", "3c", 0, 0.5, 0.5], ["P", "4e", 0.2502, 0.2502, 0.2502]], "relaxed_in": "r²SCAN", "starting_structure": "an ordered model of a disordered alloy, made by putting other elements into a structure from the Materials Project or the Crystallography Open Database and relaxing it with the learned potential PET-OMat"}, "values": {"formation_energy_with_its_atom_put_in_its_element_eV": 5.42, "the_same_with_no_atom_moved_eV": 5.46, "element_as": "fcc Al (space group Fm-3m)", "change_of_net_moment_muB": 3.0}, "ground_state": {"method": "r²SCAN", "program": "dft", "energy_above_hull_meV_per_atom": 3, "magnetic_order": "none"}, "notes_on_the_results": {"notes": ["Relaxing moves the nearest atoms: 4 P by 0.02 Å inwards.", "The crystal's gap in r²SCAN is 1.94 eV, and the vacancy leaves 3.0 empty states in it, about 0.7 eV above the valence band (from 0.4 to 0.8 eV in this cell).", "A learned potential (PET-OMat) gave DFT its first guess, and found no other low minimum by pushing the atoms around this vacancy. Two further starting structures for DFT had a new bond between two of the vacancy's anions. Those gave no clearly lower form."]}, "run_times": {"this_property": ["The learned potential PET-OMat, relaxations of a supercell with a vacancy (63 atoms, 1 defect position): 33 s on 16 vCPUs (AMD EPYC).", "r²SCAN relaxation in a fixed cell, 7 runs (4 k-points): from 14 s (64 atoms, 4 steps) to 30 s (63 atoms, 8 steps) on 16 vCPUs (AMD EPYC), summing to 2.8 min.", "r²SCAN single point, 5 runs: from 3 s (8 atoms, 32 k-points) to 44 s (63 atoms, 4 k-points, spin-polarised) on 4 vCPUs (AMD EPYC), summing to 2.2 min.", "r²SCAN single point, 11 runs (63 atoms, spin-polarised): from 18 s (4 k-points) to 41 s (3×3×3 k-mesh) on 16 vCPUs (AMD EPYC), summing to 4.3 min.", "Together these used 2.2 vCPU-hours.", "Its runs, timed or not, include those on the perfect crystal, but not any shared ones behind its element's energy."]}}